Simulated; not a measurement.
{"formula": "Li4TcO4", "space_group": "P-1", "property": "refractive index and optical absorption", "method": {"name": "r²SCAN by independent particles, moved to HSE06's gap, without excitons, local fields, phonons or spin–orbit coupling", "program": "dft", "known_error": "We have no test on magnets, and in our tests on 54 other crystals with direct gaps over 1.2 eV, it missed the refractive index measured below the gap by 3% on average."}, "notes": ["In a magnet one shift for all transitions is crude, and those within an ion's own shell, which colour many such crystals, are missing.", "The onsets share the error of HSE06's gap. In our one test on a magnet of a 4d or 5d metal HSE06's gap was about 2 eV wider than the measured one, and in 44 magnetic insulators of 3d metals it missed by 0.7 eV on average.", "The remaining notes are on the crystal's structure and ground state.", "r²SCAN can choose the wrong magnetic order, or give one to a crystal that really has none."], "caution": "The crystal's structure or ground state is in some doubt; see the notes after the results.", "structure": {"cell": {"a": 5.249, "b": 5.707, "c": 6.243, "alpha": 76.81, "beta": 77.63, "gamma": 72.87}, "sites": [["Li", "2i", 0.0879, 0.1583, 0.3102], ["Li", "2i", 0.1096, 0.6514, 0.3167], ["Li", "2i", 0.3872, 0.931, 0.8976], ["Li", "2i", 0.3957, 0.4319, 0.8835], ["Tc", "2i", 0.4985, 0.2254, 0.4997], ["O", "2i", 0.2028, 0.0461, 0.6314], ["O", "2i", 0.2419, 0.5431, 0.6103], ["O", "2i", 0.3615, 0.3555, 0.2058], ["O", "2i", 0.3664, 0.8647, 0.2093]], "relaxed_in": "r²SCAN", "starting_structure": "a calculated one from the Alexandria database"}, "values": {"refractive_index_at_long_wavelengths": 2.06, "electronic_permittivity": 4.24, "refractive_index_at_589_nm": 2.15, "refractive_index_at_589_nm_by_polarisation": {"at 32° from a": 1.92, "at 23° from c": 2.11, "along b": 2.38}, "birefringence_at_long_wavelengths": 0.356, "birefringence_at_589_nm": 0.455, "abbe_number": 15, "onset_of_direct_absorption_at_1_per_μm_eV": 3.22, "onset_above_band_gap_eV": 0.02, "onset_of_direct_absorption_at_10_per_μm_eV": 3.51, "direct_absorption_at_589_nm_per_μm": 0, "efficiency_of_an_ideal_solar_cell_0.5_μm_thick_by_direct_absorption_percent": 2.6}, "ground_state": {"method": "r²SCAN", "program": "dft", "energy_above_hull_meV_per_atom": 22, "magnetic_order": "antiferromagnetic"}, "notes_on_the_results": {"notes": ["Every transition is moved up by 1.39 eV, which makes the least direct gap 3.22 eV, as in HSE06. That is also its band gap, to within 0.02 eV.", "The transition across r²SCAN's least direct gap is weak: its Kane energy 2|p|²/m is 0.03 eV, as a mean over polarisations. The first transition at that point whose mean Kane energy is 1 eV or more lies 1.56 eV higher.", "The polarisations' onsets lie close together: their spread, from where one reaches 1 per μm to where all do, is 0.08 eV.", "Up to 10 eV, the mean ε₂, smoothed by 0.1 eV, has peaks of 3.0 at 3.6 eV, 8.6 at 4.8 eV, 3.8 at 5.7 eV and 6.5 at 8.6 eV.", "The remaining notes are on the crystal's structure and ground state.", "The crystal's relaxation began in space group C2/m with 9 atoms in the primitive cell, and didn't keep that symmetry.", "Without a U, the gap in r²SCAN of a compound with moments on an open d shell can be several times too narrow."]}, "run_times": {"this_property": ["HSE06 single point with band energies (36 atoms, 24 k-points, bands at 7 k-points, spin-polarised): 37 s on 16 vCPUs (AMD EPYC).", "r²SCAN single point with independent-particle optics (36 atoms, 120 k-points, 207 bands, k·p interpolation between the k-points, spin-polarised): 2.8 min on 16 vCPUs (Intel Xeon).", "r²SCAN single point with independent-particle optics (36 atoms, 120 k-points, 1 k-point for the optics, 67 empty bands, spin-polarised): 98 s on 16 vCPUs (Intel Xeon).", "Together these used 81 vCPU-minutes."]}}